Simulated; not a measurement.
{"formula": "PbBAsS4", "space_group": "P2_1", "property": "refractive index and optical absorption", "method": {"name": "r²SCAN with spin–orbit coupling, by independent particles, with the shift that would give HSE06's gap without the coupling, and without excitons, local fields or phonons", "program": "dft", "known_error": "In our tests it missed 15 measured gaps of compounds of Tl, Pb or Bi by 0.4 eV on average, mostly too low, and eight refractive indices were 4% too high."}, "notes": ["Each transition is smeared by 0.1 eV, which limits how well an onset is placed.", "Local fields would lower the index and the absorption most for light polarised perpendicular to its chains.", "The remaining notes are on the crystal's structure and ground state.", "The gap in r²SCAN+rVV10 is typically 20 to 30% too narrow, by our tests.", "With spin–orbit coupling a gap in r²SCAN+rVV10 is usually too narrow, so it needn't be nearer the real one than the gap without."], "values": {"refractive_index_at_long_wavelengths": 2.72, "electronic_permittivity": 7.4, "refractive_index_at_589_nm": 3.02, "refractive_index_at_589_nm_by_polarisation": {"perpendicular to the ab plane": 2.74, "along a": 2.96, "along b": 3.34}, "birefringence_at_long_wavelengths": 0.391, "birefringence_at_589_nm": 0.599, "abbe_number": null, "onset_of_direct_absorption_at_1_per_μm_eV": 2.5, "onset_above_band_gap_eV": 0.01, "onset_of_direct_absorption_at_10_per_μm_eV": 2.86, "direct_absorption_at_589_nm_per_μm": 0, "efficiency_of_an_ideal_solar_cell_0.5_μm_thick_by_direct_absorption_percent": 12.2}, "structure": {"cell": {"a": 5.969, "b": 6.092, "c": 9.191, "beta": 108.73}, "sites": [["Pb", "2a", 0.2395, 0, 0.43], ["B", "2a", 0.3194, 0.4489, 0.8078], ["As", "2a", 0.2056, 0.9509, 0.8253], ["S", "2a", 0.056, 0.4448, 0.8598], ["S", "2a", 0.083, 0.4475, 0.4084], ["S", "2a", 0.4705, 0.2002, 0.7826], ["S", "2a", 0.4712, 0.6982, 0.7861]], "relaxed_in": "r²SCAN+rVV10", "starting_structure": "a guess, made by putting other elements into another crystal's structure, and relaxing or resizing it with learned potentials"}, "ground_state": {"method": "r²SCAN+rVV10", "program": "dft", "energy_above_hull_meV_per_atom": 12, "magnetic_order": "none"}, "notes_on_the_results": {"notes": ["Every transition is moved up by 0.45 eV, which without the coupling would make the least direct gap 2.81 eV, as in HSE06. The coupling narrows r²SCAN's least direct gap by 0.32 eV, to 2.04 eV, which the shift makes 2.49 eV. The band gap is taken as 2.49 eV too, since the change in r²SCAN's would leave the one in HSE06 at 2.50 eV, above that direct gap.", "Some polarisation reaches 1 per μm at 2.49 eV, and at 2.58 eV all of them do, a spread of 0.09 eV. The first polarisation lies along b and the last at 38° from c, 90° apart.", "Up to 9 eV, the mean ε₂, smoothed by 0.1 eV, has a peak of 9.9 at 4.9 eV.", "The mean index rises by 0.4105 from 656 to 486 nm, for an Abbe number of 4.9, which doesn't count, since the crystal absorbs at or near those wavelengths.", "Sunlight (AM1.5G) offers 6.3 mA/cm² above the band gap of 2.49 eV, of which a film 500 nm thick on a mirror, with no reflection at its front, absorbs 6.0. With only the radiative loss of a perfect absorber with that gap, a film's efficiency would be 12.2%.", "Without the coupling, by the same functional and shift, absorption would reach 1 per μm at 2.81 eV, which is 0.13 eV above its band gap of 2.68 eV; the spread between polarisations would be 0.25 eV; the index at 589 nm would be 2.94; the Abbe number would be 7.2; a film's efficiency would be 6.4%."]}, "run_times": {"this_property": ["r²SCAN single point (14 atoms, 30 k-points): 11 s on 4 vCPUs (Intel Xeon).", "r²SCAN single point (14 atoms, 144 k-points): 14 s on 16 vCPUs (Intel Xeon).", "r²SCAN single point with band energies, 2 runs (14 atoms, 30 k-points): 10 s (bands at 101 k-points) and 11 s (bands at 45 k-points) on 16 vCPUs (Intel Xeon).", "r²SCAN single point with band energies (14 atoms, 30 k-points, bands at 24 k-points): 20 s on 4 vCPUs (Intel Xeon).", "HSE06 single point with band energies (14 atoms, 30 k-points, bands at 12 k-points): 45 s on 16 vCPUs (Intel Xeon).", "r²SCAN+SOC single point with band energies (14 atoms, 30 k-points, with a search for the band edges over many further k-points): 34 s on 16 vCPUs (Intel Xeon).", "r²SCAN+SOC single point with independent-particle optics (14 atoms, 36 k-points, 972-point k-mesh for the optics, 232 bands): 4.3 min on 16 vCPUs (AMD EPYC).", "r²SCAN single point with independent-particle optics (14 atoms, 36 k-points, 972-point k-mesh for the optics, 116 bands): 78 s on 16 vCPUs (Intel Xeon).", "r²SCAN single point with independent-particle optics (14 atoms, 60 k-points, 116 bands, k·p interpolation between the k-points): 83 s on 4 vCPUs (Intel Xeon).", "Together these used 2.1 vCPU-hours."]}}